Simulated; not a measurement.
{"step": "SiHN(C(CH3)(NCH(CH3)2))(CH(CH3)2)* → SiN(C(CH3)(NCH(CH3)2))(CH(CH3)2)* + H*", "face": "δ-Ni₂Si(100)", "about": "Part of a network of reactions for the thermal atomic layer deposition of Ni2Si on itself. The slab was cut from the crystal at rev-vdW-DF2's lattice (a = 5.016, b = 3.715, c = 7.040 Å), and is 6.9 Å thick, with its lowest 44% of atoms held and Ni outermost. In rev-vdW-DF2 it had the lowest surface energy, by only 1 to 3%, of 57 endings of 9 low-index faces that aren't polar, each in its smallest cell, at chemical potentials midway between those of the film's equilibria with its two neighbouring solids. In rev-vdW-DF2's tests of this slab with Cl, CO and an adatom, a finer k-mesh than the energies' moved an energy of adsorption by up to 0.007 eV (0.5%), a wider cell (where the site was the same) by 0.009 eV (0.7%), and more held layers by 0.07 eV (5.0%), where the percentages are of those energies' mean size. The film is taken to be this form of the crystal, though it may grow in another, or be amorphous.", "method": "Plane-wave PAW DFT in our DFT code. rev-vdW-DF2 made the structures and vibrations, from starts that learned potentials proposed, and r²SCAN+rVV10, optB88-vdW and RPBE are single points on those structures. optB88-vdW is close kin to rev-vdW-DF2, so their agreement shows little, and RPBE has no dispersion, so it binds large fragments too weakly. A star marks what is adsorbed. Each fragment is alone in its cell on a clean face, where a film that grows is crowded and rough. Energies are electronic, with no zero-point energy unless they say so. The slab is Ni72Si36, with its lowest 48 atoms held, in a cell of 1.57 nm² by 25 Å, with a dipole correction. Its k-mesh is 2×2 shifted for structures and 2×2 shifted for energies, which are extrapolated from a Gaussian smearing of 0.2 eV. Each energy had a search for lower electronic states. rev-vdW-DF2's also tested for a magnet, and the other methods have spin only where it found one. Wavenumbers are with the slab held still, so by the reduced mass the stretch of a bond to one of its atoms is too low, by up to about half where that atom is much the lighter. Reactants and products are each at their lowest found, and apart, from runs that aren't among those timed here. Atoms count as bonded within 1.22 times the sum of their covalent radii plus 0.1 Å, and hollows of different stacking aren't told apart.", "search": "The learned potential PET-MAD began 18 scans and 40 guesses with the bonds half made, and refined the lowest, which it also tried at 24 other places. Another learned potential climbed from 32 copies of the lowest tops. DFT tried 3 of the lowest paths, and a lower one may exist. Moves between sites and conformers are taken to be faster than the step. One calculator jumped between all these structures, which is the likely cause of any warning on its trajectory's energy.", "known_errors": ["Against 15 barriers of small molecules on Ru, Rh, Ir and NiAl, derived from measurements (three are those of functionals that match molecular beams, one of them RPBE), the mean absolute error was 0.41 eV (46% of the mean size) in rev-vdW-DF2, 0.50 (55%) in r²SCAN+rVV10, 0.35 (39%) in optB88-vdW and 0.16 (18%) in RPBE. On average rev-vdW-DF2 put the 7 from the gas 0.56 eV (77%) too low, the 5 splittings on the surface 0.29 eV (31%) too low and the 3 recombinations 0.28 eV (22%) too high. In rev-vdW-DF2, 29 differences between them of over 0.2 eV (0.87 on average) were 58% off, and 86% had the right sign. So rev-vdW-DF2 missed our pass mark (0.2 eV and 25%, with differences under 50% off and 85% right in sign). RPBE met it. Trends between faces are barely tested. No measured case had a halogen, a precursor or a large ligand, or was on Mo or a silicide.", "A random 162 steps were searched again on PET-MAD alone, about three times as hard and from another seed. In rev-vdW-DF2 its top was over 0.1 eV lower (about 14% of a typical barrier) in 24, and that much higher in 11. Only 10 of the lower ones were converged saddles that lead to the products, and those were at most 0.5 eV lower.", "As a test of the program alone, VASP made r²SCAN+rVV10 single points on the same structures for 1099 steps of smaller fragments without spin. Its barriers differed from our DFT code's by a mean 0.004 eV (0.6% of their mean size), and by at most 0.03."], "outcome": "The top is a saddle that was converged on DFT's forces, with a negative curvature along its mode. DFT relaxations from its two sides gave the structures before and after it. Those could stop at 0.05 eV/Å, so either may be a shelf and no true minimum.", "top_above_the_reactants_eV": {"rev-vdW-DF2": 0.09, "r²SCAN+rVV10": 0.3, "optB88-vdW": 0.0, "RPBE": -0.13, "range": "0.43 eV, 331% of their mean size (0.30 eV without RPBE)"}, "reaction_energy_eV": {"rev-vdW-DF2": -0.1, "r²SCAN+rVV10": 0.17, "optB88-vdW": -0.18, "RPBE": -0.48, "range": "0.65 eV, 280% of their mean size (0.35 eV without RPBE)", "signs": "differ"}, "rates": {"about": "By transition-state theory, at kT/h over the highest in free energy of the top and the two sides, with no tunnelling, diffusion or count of equivalent paths. Where two fragments meet, a constant is per site, and is to be multiplied by both coverages. The adsorbate's atoms vibrate harmonically on a rigid slab, with imaginary modes and those under 50 cm⁻¹ raised to that, which understates the entropy of what is loosely bound.", "°C": [200, 300, 400], "forward": {"rev-vdW-DF2_zero_point_change_to_the_top_eV": -0.06, "rev-vdW-DF2_prefactor_over_the_top_at_300_°C_per_s": "2.8e+13", "log10_rate_constant_per_s": {"rev-vdW-DF2": [13.0, 13.1, 13.1], "r²SCAN+rVV10": [10.8, 11.3, 11.7], "optB88-vdW": [13.0, 13.1, 13.1], "RPBE": [13.0, 13.1, 13.1], "range": [2.2, 1.8, 1.4], "range_without_RPBE": [2.2, 1.8, 1.4]}}, "backward": {"rev-vdW-DF2_zero_point_change_to_the_top_eV": -0.04, "rev-vdW-DF2_prefactor_over_the_top_at_300_°C_per_s": "5.4e+12", "log10_rate_constant_per_s": {"rev-vdW-DF2": [11.0, 11.2, 11.5], "r²SCAN+rVV10": [11.6, 11.9, 12.0], "optB88-vdW": [10.1, 10.6, 10.9], "RPBE": [6.9, 7.9, 8.6], "range": [4.7, 4.0, 3.4], "range_without_RPBE": [1.5, 1.3, 1.1]}}}, "in_rev-vdW-DF2": {"apart": {"SiHN(C(CH3)(NCH(CH3)2))(CH(CH3)2)*": "N to 1 Ni; H to 1 Ni (×2); Si to 3 Ni and 2 Si", "SiN(C(CH3)(NCH(CH3)2))(CH(CH3)2)*": "N to 1 Ni; Si to 4 Ni and 1 Si", "H*": "H to 2 Ni"}, "along_the_path": {"before": {"eV_against_the_top_on_the_structures_mesh": -0.08, "parting_Si18–H19_Å": 1.77, "bonded": "N to 1 Ni; Si to 3 Ni and 1 Si; H to 1 Ni"}, "top": {"eV_against_the_top_on_the_structures_mesh": 0.0, "parting_Si18–H19_Å": 2.75, "bonded": "N to 1 Ni; Si to 4 Ni and 1 Si; H to 1 Ni"}, "after": {"eV_against_the_top_on_the_structures_mesh": -0.05, "parting_Si18–H19_Å": 3.14, "bonded": "N to 1 Ni; Si to 4 Ni and 1 Si; H to 1 Ni and 1 Si"}}, "at_the_top": {"bonds_to_the_slab_Å": {"N6–Ni(s)": [1.99], "Si18–Ni(s)": [2.26, 2.32, 2.4, 2.6], "Si18–Si(s)": [2.4], "H19–Ni(s)": [1.5]}, "own_bonds_Å": {"C1–C5": 1.51, "C5–N6": 1.33, "N6–C7": 1.49, "C7–C9": 1.53, "C7–C13": 1.52, "C5–N17": 1.36, "N17–Si18": 1.78, "N17–C20": 1.49, "C20–C22": 1.53, "C20–C26": 1.53}, "bader_charge_e": 0.12, "bader_charges_e": {"C1": 0.02, "C5": 0.99, "N6": -1.06, "C7": 0.34, "C9": 0.01, "C13": 0.02, "N17": -1.42, "Si18": 0.94, "C20": 0.34, "C22": 0.01, "C26": 0.01}, "work_function_eV": {"clean": 4.96, "with_it": 3.74}, "d_band_centre_of_the_bonded_atoms_when_clean_eV": -1.49, "largest_move_of_a_slab_atom_Å": 0.85, "wavenumbers_cm-1": "243i 35 44 64 72 91 115 136 150 163 179 189 214 234 242 253 264 272 274 297 325 339 379 411 444 457 477 509 543 580 660 805 858 865 895 901 916 923 929 1000 1006 1034 1081 1112 1117 1135 1159 1169 1286 1295 1299 1332 1341 1349 1350 1352 1366 1370 1388 1408 1417 1423 1429 1430 1438 1440 1448 1466 1487 1821 2694 2930 2933 2944 2945 2954 2968 2973 2998 3005 3007 3010 3019 3027 3035 3035 3082", "structure_Å": "C1 0.00 0.00 4.39; H2 0.79 -0.75 4.47; H3 0.46 0.98 4.57; H4 -0.73 -0.18 5.20; C5 -0.66 -0.02 3.03; N6 -0.63 -1.08 2.23; C7 -0.23 -2.36 2.88; H8 -0.40 -2.24 3.96; C9 1.26 -2.69 2.70; H10 1.58 -3.46 3.41; H11 1.91 -1.81 2.80; H12 1.41 -3.14 1.69; C13 -1.12 -3.53 2.48; H14 -0.92 -4.38 3.15; H15 -2.18 -3.27 2.55; H16 -0.91 -3.86 1.45; N17 -1.29 1.12 2.62; Si18 -1.89 1.10 0.95; H19 -4.47 0.19 1.29; C20 -1.35 2.35 3.46; H21 -1.26 2.03 4.51; C22 -0.21 3.30 3.12; H23 -0.31 3.67 2.09; H24 -0.22 4.17 3.79; H25 0.78 2.81 3.20; C26 -2.71 3.03 3.34; H27 -2.77 3.85 4.07; H28 -2.86 3.47 2.33; H29 -3.54 2.33 3.52; Ni(s) -0.98 -0.92 0.28; Si(s) -1.77 1.14 -1.45; Ni(s) -2.56 2.98 -0.38; Ni(s) 0.27 1.22 -0.49; Ni(s) -3.98 0.93 0.09"}}, "notes": ["Whatever has over nine atoms other than H is in a wider cell than the rest. Each energy is taken against its own cell's clean slab.", "In RPBE the top lies below the reactants or the products, so the barrier is only the rise to the higher of those."], "doubts": ["Some of these results are doubtful; see the notes after them."], "notes_on_the_results": {"doubts": ["SiN(C(CH3)(NCH(CH3)2))(CH(CH3)2)* moves an atom of the slab by 0.82 Å, so it doesn't simply lie on the face as that was cut.", "The top moves an atom of the slab by 0.85 Å, so it doesn't simply lie on the face as that was cut."]}, "run_times": ["a search for a fragment's poses with the learned potential PET-MAD (137 atoms): 1,745 s on 16 vCPUs (AMD EPYC).", "a search for a step's saddles with the learned potential PET-MAD (137 atoms): 1,684 s on 16 vCPUs (AMD EPYC).", "rev-vdW-DF2 search for a saddle and its ends in our DFT code, with the learned potential PET-MAD choosing the steps, 2 runs (137 atoms): 422 to 1,273 s each on 16 vCPUs (AMD EPYC, Intel Xeon).", "rev-vdW-DF2 relaxation of a slab in our DFT code (108 atoms): 70 s on 16 vCPUs (AMD EPYC).", "rev-vdW-DF2 single point on a slab in our DFT code, with a search for lower electronic states, 3 runs (108 to 137 atoms): 65 to 739 s each on 16 vCPUs (AMD EPYC).", "r²SCAN+rVV10 single point on a slab in our DFT code, with a search for lower electronic states, 2 runs (108 to 137 atoms): 272 to 331 s each on 16 vCPUs (AMD EPYC, Intel Xeon).", "optB88-vdW single point on a slab in our DFT code, with a search for lower electronic states, 2 runs (108 to 137 atoms): 76 to 112 s each on 16 vCPUs (AMD EPYC, Intel Xeon).", "RPBE single point on a slab in our DFT code, with a search for lower electronic states, 2 runs (108 to 137 atoms): 70 to 165 s each on 16 vCPUs (AMD EPYC, Intel Xeon).", "searches for saddles and their ends with a learned potential, and not DFT (137 atoms): 38 s on one shared H100.", "rev-vdW-DF2 force constants of an adsorbate by finite differences in our DFT code, 5 runs (137 atoms): 1,039 to 2,401 s each on 16 vCPUs (AMD EPYC, Intel Xeon)."]}